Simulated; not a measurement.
{"formula": "ScCrAsO6", "space_group": "P4_2nm", "property": "electronic permittivity and Born charges", "method": {"name": "HSE06 perturbation theory, with the ions held, on the structure from r²SCAN+U (U = 1 eV on Cr), in its magnetic order", "program": "dft", "known_error": "In our tests of HSE06 on 15 magnetic insulators, beside four in which it gave no value or didn't finish, the electronic permittivity was typically 6% from the measured one, and no crystal's mean error was much over 10%, except in two compounds of Eu, whose values were 20 and 51% too high."}, "notes": ["The indices and the reflectance, at normal incidence, hold well below the gap and above the vibrations, and the polarisability is by Clausius and Mossotti's relation. A single permittivity is a mean over directions, and the single index and the reflectance follow from the mean electronic permittivity. The principal indices are listed lowest first, and the birefringence is their spread.", "Tensors have x along a and y in the plane of a and b, and a Born tensor is that of the atom at its site's listed position, with a row for each direction of the field. An element's sites are numbered in the structure's order.", "The remaining notes are on the crystal's structure and ground state.", "r²SCAN+U can choose the wrong magnetic order, or give one to a crystal that really has none."], "caution": "Some of these results are doubtful; see the notes after them.", "values": {"electronic_permittivity": 5.62, "refractive_index": 2.37, "principal_refractive_indices": [2.367, 2.367, 2.38], "birefringence": 0.013, "reflectance_below_the_gap": 0.165, "electronic_polarisability_Å3_per_formula_unit": 13.2, "electronic_permittivity_tensor": [[5.6, 0, 0], [0, 5.6, 0], [0, 0, 5.66]], "born_charges_e": [{"site": "Sc", "mean": 4.24, "tensor": [[4.13, -0.2, 0], [-0.2, 4.13, 0], [0, 0, 4.45]]}, {"site": "Cr", "mean": 5.41, "tensor": [[5.44, -1.4, 0], [-1.4, 5.44, 0], [0, 0, 5.34]]}, {"site": "As", "mean": 5.93, "tensor": [[6.01, -0.31, 0], [-0.31, 6.01, 0], [0, 0, 5.77]]}, {"site": "O1", "mean": -2.38, "tensor": [[-2.06, -0.65, -0.27], [-0.65, -2.06, -0.27], [-0.38, -0.38, -3.01]]}, {"site": "O2", "mean": -2.77, "tensor": [[-3.13, -1.81, -0.23], [-1.81, -3.13, -0.23], [-0.1, -0.1, -2.07]]}, {"site": "O3", "mean": -2.64, "tensor": [[-2.6, -1.09, 0.47], [-1.09, -2.6, 0.47], [0.45, 0.45, -2.71]]}]}, "structure": {"cell": {"a": 4.52, "c": 8.909}, "sites": [["Sc", "2a", 0, 0, 0], ["Cr", "2a", 0, 0, 0.3289], ["As", "2a", 0, 0, 0.6628], ["O", "4c", 0.1802, 0.1802, 0.5027], ["O", "4c", 0.2007, 0.2007, 0.8146], ["O", "4c", 0.2135, 0.2135, 0.1725]], "relaxed_in": "r²SCAN+U (U = 1 eV on Cr)", "starting_structure": "a calculated one from the Alexandria database"}, "ground_state": {"method": "r²SCAN+U", "program": "dft", "energy_above_hull_meV_per_atom": 135, "magnetic_order": "ferromagnetic"}, "notes_on_the_results": {"notes": ["Where the gap without exact exchange is narrow or closed, as it is here, HSE06's electronic permittivity can be far off.", "The structure's stability wasn't tested in HSE06. In r²SCAN+U a vibration at Γ is imaginary, at 140i cm⁻¹.", "The remaining notes are on the crystal's structure and ground state.", "In our tests on oxides of tetravalent or pentavalent Cr, so narrow a gap in r²SCAN with a U was typically a quarter of HSE06's. So it may be several times too narrow, though the only one that we could set against measurement was too wide."]}, "run_times": {"this_property": ["HSE06 single point (18 atoms, 75 k-points, spin-polarised): 78 s on 16 vCPUs (AMD EPYC).", "HSE06 DFPT permittivity and Born charges with their ground state (18 atoms, 75 k-points, further k-points of its own for the field's response, spin-polarised): 8.1 min on 32 vCPUs (Intel Xeon).", "Together these used 4.7 vCPU-hours."]}}